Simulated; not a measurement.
{"formula": "CaMg2P2", "space_group": "P-3m1", "property": "elastic stiffness", "method": {"name": "r²SCAN, from the stresses under strains of about 1% with the atoms relaxed, at 0 K", "program": "dft", "known_error": "In our tests of r²SCAN on semiconductors and insulators without moments, the bulk modulus was typically 6% from the measured one (167 crystals), and the shear modulus 4%, mostly too high (57)."}, "notes": ["The constants are the independent ones, in Voigt's notation, with x along a and y in the plane of a and b.", "The first three moduli are a polycrystal's, as Hill's means of Reuss's and Voigt's bounds, and they give the sound speeds and the Debye temperature. The hydrostatic bulk modulus is a single crystal's, in the limit of zero pressure. The minimum conductivity is Cahill's estimate of what vibrations alone would carry in the same solid fully disordered, at high temperature, and isn't the crystal's.", "An elastically stable crystal can still have unstable vibrations.", "The remaining notes are on the crystal's structure and ground state.", "The gap in r²SCAN is typically 20 to 30% too narrow, by our tests."], "structure": {"cell": {"a": 4.231, "c": 6.948}, "sites": [["Ca", "1a", 0, 0, 0], ["Mg", "2d", "1/3", "2/3", 0.3651], ["P", "2d", "1/3", "2/3", 0.7463]], "relaxed_in": "r²SCAN", "starting_structure": "a calculated one, made by putting other elements into a structure from the Materials Project or the Crystallography Open Database and relaxing it with the learned potential PET-OMat"}, "values": {"bulk_modulus_GPa": 61.4, "shear_modulus_GPa": 45.9, "young_modulus_GPa": 110, "poisson_ratio": 0.2, "elastically_stable": true, "elastic_constants_GPa": {"C11": 127, "C12": 40.0, "C13": 29.0, "C33": 107, "C44": 49.6, "C14": -1.6}, "density_g_per_cm3": 2.32, "hydrostatic_bulk_modulus_GPa": 61.0, "bulk_modulus_bounds_GPa": [61.0, 61.8], "shear_modulus_bounds_GPa": [45.7, 46.0], "universal_anisotropy_index": 0.05, "bulk_over_shear_modulus": 1.34, "young_moduli_along_x_y_z_GPa": [110, 110, 96.7], "linear_compressibilities_along_x_y_z_per_TPa": [4.82, 4.82, 6.75], "longitudinal_sound_speed_km_per_s": 7.27, "transverse_sound_speed_km_per_s": 4.45, "mean_sound_speed_km_per_s": 4.91, "debye_temperature_K": 525, "minimum_lattice_thermal_conductivity_W_per_m_K": 1.2}, "ground_state": {"method": "r²SCAN", "program": "dft", "energy_above_hull_meV_per_atom": 0, "magnetic_order": "none"}, "run_times": {"this_property": ["r²SCAN relaxation in a fixed cell for the elastic constants, 4 runs (5 atoms, 240 k-points, 3 steps): 6 to 13 s each on 4 vCPUs, summing to 32 s."]}}